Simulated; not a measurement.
{"material": "Ni(001) on HfO₂(001) (baddeleyite structure)", "family": "metal films on oxides and halides", "design": {"metal": "Ni(001)", "substrate": "HfO2(001)"}, "interface": "Ni(001) on HfO₂(001) (baddeleyite structure)", "metal_structure": "fcc", "model": "A clean film on a clean face, at 0 K. It is strained to a common cell with at least six of its atoms to a layer, and never to a smaller one or a multiple of that, even where the two lattices match, so it usually meets the face at many different sites. The work of adhesion is the work to part them, or twice the metal's surface energy if that is less. The contact angle follows from it by the Young–Dupré equation.", "method": "r²SCAN+rVV10 with PAW at 450 eV, in the DFT code. The learned potential PET-MAD searched for the face's reconstruction and the film's placing, and DFT relaxed the lowest that it found, with the ceramic's lower half held and the film's outer layers rigid. There is no dipole correction. Each material's crystal and surface energy, and an insulator's band edges, were calculated once beforehand, and aren't among this design's timed runs.", "check_against_measurements": {"summary": "The work of adhesion was compared with published wetting, mostly read at second hand (Harding 1970, Ogino 1973, Li 1992, Gladkikh 2015, and others). Nearly all is of liquid drops, whose works were divided by 0.78, the median ratio of the liquids' measured tensions to the calculated surface energies. On 46 pairs, changes were 0.73 J/m² off, against 0.84 for predicting none, but changes of substrate alone were no better than predicting none, and Fe, Co and Ni on silica came out about 1 J/m² too low. So the least change is supported only for a change of metal. A single contact angle, fitted to all pairs, does better, at 0.60. Pairs that reacted in the laboratory were left out, though some are allowed here, such as Ti on MgO. The angle was not scored, and the height and the barrier are unchecked. Three pairs that were found later, on Y₂O₃ and BaTiO₃, were missed by 0.4 to 0.6 J/m², and leave those figures nearly as they are. Only 16 of the listed crystals were compared, so the rest are unchecked, as are films of Sb, Bi and compounds.", "properties": {"work of adhesion": {"bar": "missed, with an error in a change of 0.73 J/m² where at most 0.45 was allowed, and 73% of signs right where 80% were needed", "least_change_taken_as_resolved": "0.8 J/m²"}}, "failed": {"a work of adhesion's change between two substrates": "an error in a change of 0.68 J/m², against a bar of 0.45 and 0.60 for predicting no change"}}, "warnings": ["The pair was screened for reactions by a potential with no spin, which can miss this metal's."], "work_of_adhesion_J_per_m2": 1.91, "work_to_part_J_per_m2": 1.91, "work_to_part_before_sides_relax_J_per_m2": 2.26, "work_to_part_by_PET_MAD_J_per_m2": 1.47, "contact_angle_degrees": 110, "metal_surface_energy_J_per_m2": 2.91, "ceramic_surface_energy_mean_of_both_faces_J_per_m2": 2.01, "first_layer_above_highest_ceramic_atom_angstrom": 1.5, "first_layer_to_nearest_ceramic_atom": {"Ni–O": {"least_angstrom": 1.94, "mean_angstrom": 2.31}, "Ni–Hf": {"least_angstrom": 2.59, "mean_angstrom": 2.99}}, "area_angstrom2": 52.8, "film_principal_strains": [-0.003, -0.0206], "angle_as_laid_between_film_shortest_in_plane_bond_and_face_shortest_repeat_degrees": 45.5, "k_mesh": [4, 4, 1], "electron_barrier_with_HSE06_edges_eV": 1.87, "ceramic_HSE06_gap_on_its_mesh_eV": 5.71, "barrier_range_over_the_middle_atoms_eV": 0.5, "barrier_definition": "The bulk's HSE06 conduction edge, lined up on the electrostatic potential at the slab's middle atoms, less the slab's r²SCAN+rVV10 Fermi level. The range is the span of those atoms' line-ups. That span is between single sites of a thin, relaxed slab, and isn't the mean's error. In 101 test designs the innermost atoms alone moved the mean by at most about 0.25 eV.", "bulk_HSE06_and_r2SCAN_edges_seconds_on_16_CPUs": 60, "structure_relaxed_by_PET_MAD": {"cell_angstrom": [[5.092, 5.184, 0.0], [-5.092, 5.184, 0.0], [0.0, 0.0, 27.782]], "elements": ["O", "O", "O", "O", "Hf", "Hf", "Hf", "Hf", "O", "O", "O", "O", "O", "O", "O", "O", "Hf", "Hf", "Hf", "Hf", "O", "O", "O", "O", "O", "O", "O", "O", "Hf", "Hf", "Hf", "Hf", "O", "O", "O", "O", "O", "O", "O", "O", "Hf", "Hf", "Hf", "Hf", "O", "O", "O", "O", "Ni", "Ni", "Ni", "Ni", "Ni", "Ni", "Ni", "Ni", "Ni", "Ni", "Ni", "Ni", "Ni", "Ni", "Ni", "Ni", "Ni", "Ni", "Ni", "Ni", "Ni", "Ni", "Ni", "Ni", "Ni", "Ni", "Ni", "Ni", "Ni", "Ni", "Ni", "Ni", "Ni", "Ni", "Ni", "Ni"], "positions_angstrom": [[1.488, 1.514, 5.5], [1.488, 6.698, 5.5], [3.794, 4.166, 5.854], [-1.298, 4.166, 5.854], [-4.824, 5.422, 6.414], [0.268, 5.422, 6.414], [2.623, 2.762, 6.657], [-2.47, 2.762, 6.657], [-0.964, 6.73, 7.155], [-0.964, 1.546, 7.155], [1.038, 3.871, 7.583], [1.038, 9.055, 7.583], [-3.684, 6.386, 8.057], [1.408, 6.386, 8.057], [3.356, 3.508, 8.587], [-1.736, 3.508, 8.587], [-0.063, 7.555, 8.974], [-0.063, 2.372, 8.974], [2.172, 4.947, 9.362], [-2.92, 4.947, 9.362], [-1.264, 6.111, 9.732], [3.828, 6.111, 9.732], [0.587, 3.844, 10.377], [0.587, 9.028, 10.377], [1.059, 1.318, 10.71], [1.066, 6.51, 10.688], [2.931, 4.239, 11.248], [-2.147, 4.245, 11.235], [-0.505, 5.414, 11.601], [4.584, 5.388, 11.605], [1.71, 2.815, 12.013], [1.732, 8.01, 12.006], [-1.702, 6.848, 12.41], [3.422, 6.837, 12.418], [0.2, 3.954, 12.966], [0.219, 9.14, 12.95], [0.698, 1.33, 13.479], [0.666, 6.513, 13.364], [2.561, 3.591, 13.882], [-2.505, 3.607, 13.857], [-0.894, 7.666, 14.226], [-0.947, 2.406, 14.279], [1.351, 4.99, 14.586], [-3.568, 5.06, 14.692], [-1.775, 6.072, 15.089], [2.981, 6.137, 15.056], [0.098, 8.961, 15.518], [0.044, 3.685, 15.561], [2.426, 9.692, 17.192], [4.222, 8.02, 17.061], [0.818, 11.448, 17.126], [0.788, 7.915, 16.965], [2.56, 6.296, 16.895], [-0.888, 9.711, 17.014], [4.018, 11.443, 16.871], [5.894, 9.8, 17.079], [2.441, 13.206, 17.137], [2.482, 11.459, 18.824], [4.177, 9.756, 18.811], [5.874, 8.018, 18.835], [0.76, 9.7, 18.825], [2.492, 7.954, 18.766], [4.18, 6.274, 18.774], [-0.918, 7.971, 18.772], [0.78, 6.288, 18.716], [2.507, 4.58, 18.768], [2.48, 9.727, 20.549], [4.178, 7.999, 20.549], [0.783, 11.455, 20.549], [0.783, 7.999, 20.549], [2.48, 6.272, 20.549], [-0.914, 9.727, 20.549], [4.178, 11.455, 20.549], [5.875, 9.727, 20.549], [2.48, 13.183, 20.549], [2.48, 11.455, 22.282], [4.178, 9.727, 22.282], [5.875, 8.0, 22.282], [0.783, 9.727, 22.282], [2.48, 8.0, 22.282], [4.178, 6.272, 22.282], [-0.914, 8.0, 22.282], [0.783, 6.272, 22.282], [2.48, 4.544, 22.282]]}, "structure_relaxed_by_DFT": {"cell_angstrom": [[5.092, 5.184, 0.0], [-5.092, 5.184, 0.0], [0.0, 0.0, 27.782]], "elements": ["O", "O", "O", "O", "Hf", "Hf", "Hf", "Hf", "O", "O", "O", "O", "O", "O", "O", "O", "Hf", "Hf", "Hf", "Hf", "O", "O", "O", "O", "O", "O", "O", "O", "Hf", "Hf", "Hf", "Hf", "O", "O", "O", "O", "O", "O", "O", "O", "Hf", "Hf", "Hf", "Hf", "O", "O", "O", "O", "Ni", "Ni", "Ni", "Ni", "Ni", "Ni", "Ni", "Ni", "Ni", "Ni", "Ni", "Ni", "Ni", "Ni", "Ni", "Ni", "Ni", "Ni", "Ni", "Ni", "Ni", "Ni", "Ni", "Ni", "Ni", "Ni", "Ni", "Ni", "Ni", "Ni", "Ni", "Ni", "Ni", "Ni", "Ni", "Ni"], "positions_angstrom": [[1.488, 1.514, 5.5], [1.488, 6.698, 5.5], [3.794, 4.166, 5.854], [-1.298, 4.166, 5.854], [-4.824, 5.422, 6.414], [0.268, 5.422, 6.414], [2.623, 2.762, 6.657], [-2.47, 2.762, 6.657], [-0.964, 6.73, 7.155], [-0.964, 1.546, 7.155], [1.038, 3.871, 7.583], [1.038, 9.055, 7.583], [-3.684, 6.386, 8.057], [1.408, 6.386, 8.057], [3.356, 3.508, 8.587], [-1.736, 3.508, 8.587], [-0.063, 7.555, 8.974], [-0.063, 2.372, 8.974], [2.172, 4.947, 9.362], [-2.92, 4.947, 9.362], [-1.264, 6.111, 9.732], [3.828, 6.111, 9.732], [0.587, 3.844, 10.377], [0.587, 9.028, 10.377], [1.058, 1.322, 10.682], [1.064, 6.512, 10.665], [2.922, 4.26, 11.245], [-2.157, 4.264, 11.234], [-0.502, 5.422, 11.611], [4.59, 5.398, 11.616], [1.713, 2.815, 12.016], [1.736, 8.009, 12.016], [-1.688, 6.874, 12.358], [3.43, 6.857, 12.375], [0.191, 3.958, 12.945], [0.214, 9.145, 12.927], [0.696, 1.326, 13.433], [0.667, 6.512, 13.337], [2.541, 3.559, 13.874], [-2.525, 3.572, 13.86], [-0.896, 7.664, 14.222], [-0.951, 2.39, 14.283], [1.336, 4.976, 14.565], [-3.567, 5.064, 14.67], [-1.763, 6.039, 15.01], [2.998, 6.073, 14.987], [0.094, 8.963, 15.459], [0.016, 3.693, 15.524], [2.441, 9.712, 17.193], [4.192, 8.018, 17.068], [0.81, 11.455, 17.117], [0.813, 7.928, 16.938], [2.518, 6.315, 16.869], [-0.906, 9.746, 16.963], [4.074, 11.447, 16.848], [5.907, 9.804, 17.08], [2.454, 13.211, 17.132], [2.485, 11.468, 18.792], [4.18, 9.762, 18.8], [5.874, 8.022, 18.806], [0.753, 9.712, 18.786], [2.481, 7.973, 18.771], [4.174, 6.279, 18.762], [-0.914, 7.985, 18.742], [0.772, 6.292, 18.733], [2.504, 4.574, 18.756], [2.479, 9.736, 20.549], [4.176, 8.008, 20.549], [0.782, 11.464, 20.549], [0.782, 8.008, 20.549], [2.479, 6.28, 20.549], [-0.916, 9.736, 20.549], [4.176, 11.464, 20.549], [5.874, 9.736, 20.549], [2.479, 13.192, 20.549], [2.479, 11.464, 22.282], [4.176, 9.736, 22.282], [5.874, 8.008, 22.282], [0.782, 9.736, 22.282], [2.479, 8.008, 22.282], [4.176, 6.28, 22.282], [-0.916, 8.008, 22.282], [0.782, 6.28, 22.282], [2.479, 4.552, 22.282]]}, "run_times": ["search of a film's placings with PET-MAD (84 atoms): 106 s on 16 vCPUs (AMD EPYC).", "r²SCAN+rVV10 relaxation of a slab, 5 runs (36 to 84 atoms): 81 to 744 s each on 16 vCPUs (AMD EPYC, Intel Xeon).", "r²SCAN+rVV10 levels of a slab (84 atoms): 243 s on 16 vCPUs (Intel Xeon)."]}